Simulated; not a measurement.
{"formula": "Mo4Ga20Te", "space_group": "I4/m", "property": "plasma frequency and Fermi velocity", "method": {"name": "r²SCAN", "program": "The DFT code and BoltzTraP2 26.3.1", "known_error": "In our tests on 28 metals, its plasma frequencies missed the measured ones by 13% in the median and were mostly too high, most of all in the magnets Fe and FeSn, at 1.7 and 2.6 times the measured."}, "notes": ["BoltzTraP2 interpolated the bands from 527 irreducible k-points. The sums over the Fermi surface are at 300 K, without spin–orbit coupling. The plasma frequency is Drude's, unscreened. All electrons are taken to have one mean free path λ, which isn't calculated. Correlations that make electrons heavier are left out."], "structure": {"cell": {"a": 12.937, "c": 5.306}, "sites": [["Mo", "8h", 0.2345, 0.4182, 0], ["Ga", "8f", 0.25, 0.25, 0.25], ["Ga", "8h", 0.0574, 0.7828, 0], ["Ga", "8h", 0.36, 0.5738, 0], ["Ga", "16i", 0.0633, 0.3677, 0.2494], ["Te", "2a", 0, 0, 0]], "relaxed_in": "r²SCAN", "starting_structure": "a calculated one from the Open Quantum Materials Database"}, "values": {"plasma_frequency_eV": 3.14, "rms_fermi_velocity_1e5_m_per_s": 4.74, "resistivity_times_mean_free_path_1e-16_ohm_m2": 26.3, "lowest_plasma_frequency_eV": 2.19, "highest_plasma_frequency_eV": 4.46, "resistivity_times_mean_free_path_along_best_axis_1e-16_ohm_m2": 15.2, "resistivity_times_mean_free_path_along_worst_axis_1e-16_ohm_m2": 41.6}, "ground_state": {"method": "r²SCAN", "program": "dft", "energy_above_hull_meV_per_atom": 26, "magnetic_order": "none"}, "notes_on_the_results": {"notes": ["The plasma frequency is 2.19 eV in the ab plane and 4.46 along c, with a root mean square of 3.14. On their own k-mesh, these sums have 0.30 states per eV and atom at the Fermi level.", "The resistivity times λ is 41.6 × 10⁻¹⁶ Ω m² in the ab plane and 15.2 along c, with a harmonic mean of 26.3."]}, "run_times": {"this_property": ["r²SCAN single point with band energies, 7 runs (25 atoms, 160 k-points): from 27 s (bands at 28 k-points) to 5.2 min (bands at 320 k-points) on 16 vCPUs (Intel Xeon), summing to 19 min.", "BoltzTraP2, band interpolation and Boltzmann transport, 4 runs (25 atoms, 7 bands): from 3 s (28 irreducible k-points) to 4 s (527 irreducible k-points) on 4 vCPUs (AMD EPYC), summing to 14 s.", "Together these used 5.1 vCPU-hours."]}}